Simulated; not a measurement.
{"property": "binding energies and charge levels of a defect pair", "host": "monoclinic ZrO₂", "formula": "ZrO2", "space_group": "P2_1/c", "defect": "Si on a site of Zr next to an interstitial F", "symbol": "Si_Zr–F_i", "method": "The defects' values and the gaps are calculated by DFT, and not measured. The main ones are the hybrid HSE06's, with PBE0's and r²SCAN's beside them where those were obtained. The program is the DFT code, a plane-wave PAW code, at 420 eV, with one mean-value k-point in each supercell. In every functional the cell is held at r²SCAN's lattice, and the host's sites and the distances between them are r²SCAN's. At each charge r²SCAN relaxed many starts in the small cell (sites, bonds made or broken, spins and random moves), and the best of those in the main cell. HSE06 then relaxed the best few at the charges that might be stable, with further starts where a carrier might settle on one atom. PBE0, whose gap is wider, relaxed HSE06's lowest states again. Charged cells have Kumagai and Oba's correction (Phys. Rev. B 89, 195205), by our own code, with the static permittivity. Band edges are the perfect crystal's in the same functional, a hybrid's from a coarse mesh plus r²SCAN's change to a fine one, and they aren't shifted to the measured gap. As a check of the size, r²SCAN's lowest structures were relaxed again in the large cell. There is no spin–orbit coupling, dispersion term or vibrational energy. Each run's spin is collinear and fixed. Open shells with no net spin were tried only on dangling bonds in a covalent crystal, or where some moments had turned over by themselves. Holes on separate anions were mostly tried only with parallel spins, so their net spin is undecided.", "known_error": "Against 60 measured levels of pairs, most of them in Si and none a deep one in an oxide, this method's HSE06 missed by 0.09 eV on average and by at most 0.42, so close levels or spins may be in the wrong order, and 14 of the 60 came out metastable or at or beyond a band's edge. Against 18 measured binding energies HSE06 missed by 0.21 eV on average and by at most 0.74, nearly always binding too strongly. Other functionals' values weren't checked against measurements. Levels in wide-gap oxides and nitrides are probably less sure, since they move with the share of exact exchange. The large cell moved about 95% of r²SCAN's levels and bindings by 0.09 eV or less, though it tends to move a layered host's further. Searching 61 defects again, with three times the random moves, found a lower state in HSE06 for 5 of them, by 0.2 to 0.5 eV, and at 7 of 183 stable charges.", "definitions": "The two parts are nearest neighbours of their kinds of site, and an interstitial lies beside its partner or on an atom beside it. A binding energy is the separate parts' energy less the pair's, so it's positive where they attract. At a fixed charge the parts share it in the cheapest way that their counted states allow, which may leave a hole (h⁺) or an electron (e⁻) to the crystal. At a given Fermi level each has its own stable charge, and electrons come and go at that level. A neutral defect is the lowest of its neutral state and its charged ones with their carriers given to the crystal, at the band's edge or self-trapped. Each charge has the lowest sites, shape and spin that were found for it, so a level may join states on unlike sites. Levels are thermodynamic. Stable charges, structures and unlabelled values are HSE06's. A level at or just beyond an edge is of a localised state, and may lie inside the real gap, above all where HSE06's is too narrow. Another functional's values are for the same charges, from its own valence band, and may lie outside its own gap. They're left out where no such state was obtained in it, or its lowest isn't counted. A state isn't counted if a carrier has over 30% of its weight spread on the far half of the atoms, so shallow, hydrogen-like levels are missing, and such a donor or acceptor shows as charged across the gap. Nor is one in which the host breaks down at an extreme charge, by joining its anions with more holes than the parts bring or by further atoms leaving their sites, though most that have a milder charge's shape do count, as do most pairs with v_O at +2. Such states weren't searched in full. A state's energy is its cell's less the perfect cell's, with its electrons exchanged at the valence band's top and no reservoir for its atoms. Its nearest atoms are in Å from its middle. An atom's moment is the spin in its share of the cell, which can be a neighbour's dangling bond's. A small v is a vacancy.", "notes_with_values_in_HSE06_unless_they_name_another_method": ["Some of these results are doubtful; see the notes after them."], "band_gap_eV": {"HSE06": 5.21, "PBE0": 5.97, "r2SCAN": 4.16}, "binding_energies": {"at_fixed_charge": [{"reaction": "Si_Zr(+1) + F_i(+1) → Si_Zr–F_i(+2)", "doubt": "Undecided, since in HSE06 it would move by +0.8 eV with the rearranged states that aren't counted.", "binding_eV": {"HSE06": 0.41, "PBE0": 0.39, "r2SCAN": 0.11, "r2SCAN_in_the_large_cell": 0.12}}, {"reaction": "Si_Zr(+1) + F_i(0) → Si_Zr–F_i(+1)", "doubt": "Undecided, since in HSE06 it would move by +1.3 eV with the rearranged states that aren't counted.", "binding_eV": {"HSE06": 0.5, "PBE0": 0.49, "r2SCAN": 0.29, "r2SCAN_in_the_large_cell": 0.3}}, {"reaction": "Si_Zr(0) + F_i(0) → Si_Zr–F_i(0)", "binding_eV": {"HSE06": 0.78, "PBE0": 0.8, "r2SCAN": 0.87, "r2SCAN_in_the_large_cell": 0.88}}, {"reaction": "Si_Zr(0) + F_i(-1) → Si_Zr–F_i(-1)", "binding_eV": {"HSE06": 0.9, "PBE0": 0.88, "r2SCAN": 0.65, "r2SCAN_in_the_large_cell": 0.63}}, {"reaction": "Si_Zr(-2) + F_i(-1) → Si_Zr–F_i(-3)", "binding_eV": {"HSE06": 0.1, "PBE0": 0.1, "r2SCAN": 0.07, "r2SCAN_in_the_large_cell": 0.04}}], "by_fermi_level_in_HSE06": [{"fermi_level": "the host's own trapped hole's", "reaction": "Si_Zr(+1) + F_i(+1) → Si_Zr–F_i(+2)", "doubt": "Undecided, since in HSE06 it would move by +0.8 eV with the rearranged states that aren't counted.", "binding_eV": {"HSE06": 0.41}}, {"fermi_level": "mid-gap", "reaction": "Si_Zr(0) + F_i(-1) → Si_Zr–F_i(-1)", "binding_eV": {"HSE06": 0.9}}, {"fermi_level": "the conduction band's bottom", "reaction": "Si_Zr(-2) + F_i(-1) → Si_Zr–F_i(-3)", "binding_eV": {"HSE06": 0.1}}], "between_neutral_defects_in_HSE06": {"binding_eV": {"HSE06": 0.78}, "with_their_carriers_in_the_crystal": []}}, "stable_charges_in_HSE06": [2, 1, 0, -1, -3], "charge_transition_levels": [{"transition": "(+2/+1)", "above_valence_band_eV": {"HSE06": 0.43, "PBE0": 0.81, "r2SCAN": -0.24, "r2SCAN_in_the_large_cell": -0.23}, "below_conduction_band_in_HSE06_eV": 4.78}, {"transition": "(+1/0)", "above_valence_band_eV": {"HSE06": 0.47, "PBE0": 0.83, "r2SCAN": -0.43, "r2SCAN_in_the_large_cell": -0.44}, "below_conduction_band_in_HSE06_eV": 4.74}, {"transition": "(0/-1)", "above_valence_band_eV": {"HSE06": 1.19, "PBE0": 1.6, "r2SCAN": 0.87, "r2SCAN_in_the_large_cell": 0.91}, "below_conduction_band_in_HSE06_eV": 4.02}, {"transition": "(-1/-3)", "above_valence_band_eV": {"HSE06": 5.18, "PBE0": 5.57, "r2SCAN": 4.37, "r2SCAN_in_the_large_cell": 4.38}, "below_conduction_band_in_HSE06_eV": 0.02}], "levels_of_metastable_charges_between": [{"transition": "(-2/-3)", "above_valence_band_eV": {"HSE06": 4.88, "r2SCAN": 4.26}, "below_conduction_band_in_HSE06_eV": 0.32}], "parts_alone": {"Si_Zr": {"stable_charges_in_HSE06": [1, 0, -1, -2], "charge_transition_levels": [{"transition": "(+1/0)", "above_valence_band_eV": {"HSE06": 0.76, "PBE0": 1.15, "r2SCAN": 0.15, "r2SCAN_in_the_large_cell": 0.14}, "below_conduction_band_in_HSE06_eV": 4.45}, {"transition": "(0/-1)", "above_valence_band_eV": {"HSE06": 4.74, "PBE0": 5.12, "r2SCAN": 3.94, "r2SCAN_in_the_large_cell": 3.98}, "below_conduction_band_in_HSE06_eV": 0.47}, {"transition": "(-1/-2)", "above_valence_band_eV": {"HSE06": 4.83, "PBE0": 5.23, "r2SCAN": 4.2, "r2SCAN_in_the_large_cell": 4.2}, "below_conduction_band_in_HSE06_eV": 0.38}]}, "F_i": {"stable_charges_in_HSE06": [1, 0, -1], "charge_transition_levels": [{"transition": "(+1/0)", "above_valence_band_eV": {"HSE06": 0.52, "PBE0": 0.9, "r2SCAN": -0.06, "r2SCAN_in_the_large_cell": -0.05}, "below_conduction_band_in_HSE06_eV": 4.69}, {"transition": "(0/-1)", "above_valence_band_eV": {"HSE06": 1.3, "PBE0": 1.68, "r2SCAN": 0.65, "r2SCAN_in_the_large_cell": 0.66}, "below_conduction_band_in_HSE06_eV": 3.91}]}}, "states": [{"method": "HSE06", "charge": 2, "stable_for_fermi_levels_eV": [0.0, 0.43], "net_spin_μB": 3, "structure": "One Si lies 0.93 Å from a 7-fold site of Zr, with 1 F at 1.58 Å, 3 O at 1.60 to 1.62 Å and 1 Zr at 2.84 Å. One F lies 0.69 Å from a 7-fold site of Zr, with 1 Si at 1.58 Å and 7 O at 2.17 to 2.66 Å. Those two atoms are 1.58 Å apart. Its largest moments, in μB, are 0.85 on O, 0.84 on O, 0.59 on O, 0.40 on O and 0.13 on F.", "energy_eV": {"HSE06": 2747.436}, "of_which_Kumagai_Oba_correction_eV": 0.152, "nearest_atoms": ["Si -0.74 0.14 -0.21", "F 0.74 -0.14 0.21", "O -1.68 -1.15 -0.24", "O -1.16 1.33 0.78", "O -0.74 0.60 -1.76", "O 1.38 1.05 1.91", "O 1.92 1.07 -1.17", "O 1.06 -1.88 1.69", "O 1.39 -1.94 -1.35", "Zr -2.50 -0.68 -2.29", "O -3.48 0.95 -0.96", "O 3.08 -2.12 2.34"], "next_state_found": {"method": "HSE06", "higher_by_eV": {"HSE06": 0.0}, "net_spin_μB": 1, "structure": "One Si lies 0.92 Å from a 7-fold site of Zr, with 1 F at 1.58 Å, 3 O at 1.60 to 1.62 Å and 1 Zr at 2.84 Å. One F lies 0.69 Å from a 7-fold site of Zr, with 1 Si at 1.58 Å and 7 O at 2.17 to 2.66 Å. Those two atoms are 1.58 Å apart. Its largest moments, in μB, are 0.85 on O, 0.84 on O, -0.58 on O, -0.39 on O and 0.10 on F. With opposed moments it may be a broken-symmetry stand-in, in which case the true spin state and the gaps to other spins may differ."}}, {"method": "HSE06", "charge": 1, "stable_for_fermi_levels_eV": [0.43, 0.47], "net_spin_μB": 2, "structure": "One Si lies 0.94 Å from a 7-fold site of Zr, with 1 F at 1.56 Å, 3 O at 1.60 to 1.61 Å and 1 Zr at 2.83 Å. One F lies 0.64 Å from a 7-fold site of Zr, with 1 Si at 1.56 Å and 7 O at 2.17 to 2.67 Å. Those two atoms are 1.56 Å apart. Its largest moments, in μB, are 0.84 on O, 0.55 on O and 0.42 on O.", "energy_eV": {"HSE06": 2747.861}, "of_which_Kumagai_Oba_correction_eV": -0.005, "nearest_atoms": ["Si -0.69 0.22 -0.28", "F 0.69 -0.22 0.28", "O -1.09 1.43 0.68", "O -1.68 -1.04 -0.30", "O -0.68 0.64 -1.84", "O 1.48 1.13 1.80", "O 1.19 -1.87 1.68", "O 1.94 1.23 -1.26", "O 1.46 -1.86 -1.40", "Zr -2.44 -0.60 -2.35", "O -3.43 1.04 -1.04", "O 3.20 -2.01 2.28"], "next_state_found": {"method": "HSE06", "higher_by_eV": {"HSE06": 0.26}, "net_spin_μB": 2, "structure": "One Si lies 0.94 Å from a 7-fold site of Zr, with 1 F at 1.55 Å, 3 O at 1.59 to 1.62 Å and 1 Zr at 2.82 Å. One F lies 0.62 Å from a 7-fold site of Zr, with 1 Si at 1.55 Å and 7 O at 2.23 to 2.59 Å. Those two atoms are 1.55 Å apart. Its largest moments, in μB, are 0.57 on O, 0.54 on O, 0.43 on O and 0.38 on O."}}, {"method": "HSE06", "charge": 0, "stable_for_fermi_levels_eV": [0.47, 1.19], "net_spin_μB": 1, "structure": "One O lies between the sites, with 3 O at 2.06 to 2.60 Å, 3 Zr at 2.19 to 2.26 Å and 1 F at 2.44 Å. One F lies between the sites, with 3 Zr at 2.15 to 2.51 Å, 8 O at 2.40 to 2.75 Å and 1 Si at 2.67 Å. One Si lies on a 7-fold site of Zr, with 4 O at 1.66 to 1.70 Å. A 3-fold site of O is empty, 1.45 Å from the O, 1.23 Å from the F and 2.31 Å from the Si. Its largest moments, in μB, are 0.61 on O and 0.37 on O.", "energy_eV": {"HSE06": 2748.332}, "of_which_Kumagai_Oba_correction_eV": 0, "nearest_atoms": ["O 0.26 0.41 -1.65", "F -0.73 -0.98 0.10", "Si 0.55 0.60 1.84", "O -0.67 1.49 1.13", "O -0.38 -0.61 2.53", "O 1.31 1.73 2.84", "O 1.68 -0.22 0.87", "Zr -1.65 0.98 -0.66", "Zr 1.00 -1.56 -1.02", "O 0.41 -1.10 -3.05", "Zr 1.46 0.65 -3.54", "O -3.01 -0.46 0.67", "O -0.54 -2.86 -1.47", "O -0.66 2.69 -1.28", "Zr -2.12 -1.91 1.98", "O 1.97 -0.65 3.53", "O 2.70 -0.49 -1.85", "O 2.28 2.14 -2.30", "O -0.19 1.79 -3.97", "O -0.99 -3.45 1.28", "O -2.46 -0.49 -1.98", "O 1.95 2.38 0.27"], "next_state_found": {"method": "HSE06", "higher_by_eV": {"HSE06": 0.08}, "net_spin_μB": 1, "structure": "One Si lies 0.48 Å from a 7-fold site of Zr, with 4 O at 1.65 to 1.69 Å. One F lies between the sites, with 3 Zr at 2.09 to 2.47 Å and 5 O at 2.30 to 2.58 Å. One O lies between the sites, with 1 Si at 1.65 Å, 3 O at 2.07 to 2.60 Å, 2 Zr at 2.29 to 2.72 Å and 1 F at 2.30 Å. A 4-fold site of O is empty, 2.64 Å from the Si, 1.12 Å from the F and 1.21 Å from the O. Its largest moments, in μB, are 0.64 on O and 0.33 on O."}}, {"method": "HSE06", "charge": -1, "stable_for_fermi_levels_eV": [1.19, 5.18], "net_spin_μB": 0, "structure": "One Si lies 0.94 Å from a 7-fold site of Zr, with 1 F at 1.53 Å, 3 O at 1.60 to 1.62 Å and 1 Zr at 2.82 Å. One F lies 0.60 Å from a 7-fold site of Zr, with 1 Si at 1.53 Å and 7 O at 2.27 to 2.59 Å. Those two atoms are 1.53 Å apart.", "energy_eV": {"HSE06": 2749.522}, "of_which_Kumagai_Oba_correction_eV": 0.15, "nearest_atoms": ["Si -0.71 0.22 -0.18", "F 0.71 -0.22 0.18", "O -1.12 1.41 0.80", "O -1.71 -1.04 -0.20", "O -0.74 0.69 -1.73", "O 0.98 -1.83 1.76", "O 1.48 -1.88 -1.30", "O 1.42 1.18 1.98", "O 1.96 1.28 -1.19", "Zr -2.47 -0.58 -2.24", "O -3.46 1.05 -0.91", "Zr 2.38 -2.66 0.49"], "next_state_found": {"method": "HSE06", "higher_by_eV": {"HSE06": 0.42}, "net_spin_μB": 0, "structure": "One O lies between the sites, with 3 Zr at 2.01 to 2.33 Å, 2 O at 2.40 to 2.56 Å and 1 F at 2.44 Å. One F lies between the sites, with 3 Zr at 2.16 to 2.38 Å, 7 O at 2.38 to 2.74 Å and 1 Si at 2.70 Å. One Si lies on a 7-fold site of Zr, with 4 O at 1.66 to 1.70 Å. A 3-fold site of O is empty, 1.27 Å from the O, 1.35 Å from the F and 2.34 Å from the Si."}}, {"method": "HSE06", "charge": -2, "stable_for_fermi_levels_eV": null, "net_spin_μB": 1, "structure": "One F lies between the sites, with 3 Zr at 2.11 to 2.48 Å and 6 O at 2.27 to 2.56 Å. One Si lies 0.73 Å from a 7-fold site of Zr, with 3 O at 1.64 to 1.68 Å. Those two atoms are 3.34 Å apart. Its largest moments, in μB, are 0.61 on Si.", "energy_eV": {"HSE06": 2755.003}, "of_which_Kumagai_Oba_correction_eV": 0.425}, {"method": "HSE06", "charge": -3, "stable_for_fermi_levels_eV": [5.18, 5.21], "net_spin_μB": 0, "structure": "One F lies between the sites, with 3 Zr at 2.10 to 2.46 Å and 6 O at 2.27 to 2.61 Å. One Si lies 0.63 Å from a 7-fold site of Zr, with 3 O at 1.73 to 1.82 Å. Those two atoms are 3.21 Å apart.", "energy_eV": {"HSE06": 2759.888}, "of_which_Kumagai_Oba_correction_eV": 0.867, "nearest_atoms": ["F 0.55 1.35 0.67", "Si -0.55 -1.35 -0.67", "O 0.02 -2.82 -1.40", "O 1.00 -0.55 -0.64", "O -0.30 -1.93 1.04", "Zr 1.69 1.42 -1.09", "O -0.09 0.38 2.62", "Zr 1.30 -0.68 1.52", "Zr -1.50 1.84 1.94", "O -0.49 3.51 1.26", "O 0.02 2.59 -1.47", "O 2.48 2.96 0.28", "O 2.97 0.37 0.59", "O -2.92 -2.43 0.48", "O -2.43 -2.38 -2.54", "O -1.98 0.52 -2.31", "O -2.44 0.56 0.66"], "next_state_found": {"method": "HSE06", "higher_by_eV": {"HSE06": 0.05}, "net_spin_μB": 0, "structure": "One F lies between the sites, with 2 Zr at 2.12 to 2.21 Å and 5 O at 2.37 to 2.63 Å. One Si lies 0.65 Å from a 7-fold site of Zr, with 3 O at 1.74 to 1.82 Å. Those two atoms are 2.91 Å apart."}}], "search": {"charges_tried": [-5, -4, -3, -2, -1, 0, 1, 2], "r2SCAN_relaxations_in_the_small_cell": 509, "r2SCAN_relaxations_in_the_main_cell": 60, "HSE06_relaxations": 43}, "host_crystal": {"lattice": "relaxed in r²SCAN", "primitive_cell_Å": ["5.1540 0.0000 -0.0098", "0.0000 5.2256 0.0000", "-0.8618 0.0000 5.2606"], "atoms_Å": ["Zr 0.9036 0.2201 1.5249", "Zr 3.3885 5.0055 3.7259", "Zr 3.8195 2.8328 1.0956", "Zr 0.4727 2.3927 4.1552", "O -0.1904 3.8812 2.7459", "O 4.4826 1.3444 2.5049", "O 4.0516 1.2684 5.1352", "O 0.2405 3.9572 0.1156", "O 1.6574 0.8734 3.4432", "O 2.6348 4.3522 1.8076", "O 2.2039 3.4861 4.4379", "O 2.0883 1.7394 0.8129"], "static_permittivity_in_r2SCAN_xx_yy_zz": [22.5, 21.0, 16.8], "supercells": {"small": {"atoms": 72, "nearest_image_Å": 9.6}, "main": {"atoms": 144, "nearest_image_Å": 12.5, "matrix": [[-1, -2, -1], [1, -2, 1], [-2, 1, 1]], "k_point": [0.23, -0.23, 0.208]}, "large": {"atoms": 288, "nearest_image_Å": 16}}}, "notes_on_the_results": {"notes_with_values_in_HSE06_unless_they_name_another_method": ["Si_Zr–F_i(+2) has another spin within 0.1 eV, so its spin is undecided.", "Si_Zr–F_i(+1) is metastable: in r²SCAN the same atoms are 1.97 eV lower as another defect, which isn't counted and wasn't itself searched. There: One O lies between the sites, with 1 O at 1.45 Å and 1 Si at 1.71 Å. One F lies 0.62 Å from a 3-fold site of O, with 2 Zr at 2.12 to 2.15 Å, 3 O at 2.46 to 2.59 Å and 1 Si at 2.74 Å. One Si lies 0.71 Å from a 7-fold site of Zr, with 4 O at 1.62 to 1.71 Å.", "Si_Zr–F_i(0) has more of the host's atoms off their sites than at -1, so its further carriers may be held by the rearranged host as much as by the defect.", "Si_Zr–F_i(-3) has more electrons than such parts usually hold, near the conduction band, so some may be the host's own.", "In r²SCAN, at some Fermi levels, the atoms of Si_Zr–F_i are lower as another defect of charge +1, which isn't counted. There: One O lies between the sites, with 1 O at 1.45 Å and 1 Si at 1.71 Å. One F lies 0.62 Å from a 3-fold site of O, with 2 Zr at 2.12 to 2.15 Å, 3 O at 2.46 to 2.59 Å and 1 Si at 2.74 Å. One Si lies 0.71 Å from a 7-fold site of Zr, with 4 O at 1.62 to 1.71 Å.", "Si_Zr–F_i(+1) has a state in which atoms of the host have joined or left their sites to take the further holes, which isn't counted. It would lie under the less positive charges for a Fermi level below 1.54 eV. The state that is given lies 1.41 eV above it.", "Si_Zr–F_i(+2) has a state in which atoms of the host have joined or left their sites to take the further holes, which isn't counted. It would lie under the less positive charges for a Fermi level below 1.04 eV. The state that is given lies 1.18 eV above it.", "Si_Zr(-2) has more electrons than such parts usually hold, near the conduction band, so some may be the host's own.", "F_i(+1) is metastable: in r²SCAN the same atoms are 1.61 eV lower as another defect, which isn't counted and wasn't itself searched. There: One F lies on a 3-fold site of O, with 3 Zr at 2.17 to 2.27 Å and 5 O at 2.39 to 2.73 Å. One O lies 0.77 Å from a 3-fold site of O, with 1 O at 1.47 Å and 3 Zr at 2.17 to 2.36 Å. Those two atoms are 2.39 Å apart.", "F_i(+1) is metastable: in HSE06 the same atoms are 0.39 eV lower as another defect, which isn't counted and wasn't itself searched. There: One O lies between the sites, with 3 O at 2.06 to 2.31 Å, 3 Zr at 2.28 to 2.73 Å and 1 F at 2.39 Å. One F lies on a 3-fold site of O, with 3 Zr at 2.18 to 2.28 Å and 5 O at 2.39 to 2.70 Å. Those two atoms are 2.39 Å apart. Its largest moments, in μB, are 1.18 on O, 0.43 on O, 0.29 on O and 0.10 on O.", "F_i(0) has more of the host's atoms off their sites than at -1, so its further carriers may be held by the rearranged host as much as by the defect.", "In r²SCAN, at some Fermi levels, the atoms of F_i are lower as another defect of charge +1, which isn't counted. There: One F lies on a 3-fold site of O, with 3 Zr at 2.17 to 2.27 Å and 5 O at 2.39 to 2.73 Å. One O lies 0.77 Å from a 3-fold site of O, with 1 O at 1.47 Å and 3 Zr at 2.17 to 2.36 Å. Those two atoms are 2.39 Å apart.", "In HSE06 the host traps a hole by itself, 0.17 eV from the band's edge, so a further one that a defect holds no more than 0.05 eV deeper isn't counted."]}, "run_times": ["search of many r²SCAN relaxations, four at a time, in the small cell, 11 runs (72 to 73 atoms): 723 to 3,018 s each on 16 vCPUs (AMD EPYC, Intel Xeon).", "r²SCAN relaxation, in the main cell, 61 runs: 39 to 449 s each on 8 vCPUs (AMD EPYC, Intel Xeon).", "HSE06 band edges, in the primitive cell (12 atoms): 15 s on 32 vCPUs (AMD EPYC).", "r²SCAN band edges, in the primitive cell, 2 runs (12 atoms): 4 to 33 s each on 32 vCPUs (AMD EPYC).", "HSE06 relaxation, in the main cell, 44 runs: 6 to 21 s each on one H100.", "r²SCAN relaxation, in the large cell, 6 runs: 4 to 11 s each on one H100.", "PBE0 relaxation, in the main cell, 6 runs: 6 to 14 s each on one H100.", "PBE0 band edges, in the primitive cell (12 atoms): 13 s on 32 vCPUs (AMD EPYC)."]}